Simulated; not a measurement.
{"material": "Tl(0001) on Si-ended Mo₃Si(110) (A15 structure)", "family": "metal films on silicides and a germanide", "design": {"metal": "Tl(0001)", "substrate": "Mo3Si(110):Si"}, "interface": "Tl(0001) on Si-ended Mo₃Si(110) (A15 structure)", "metal_structure": "hcp", "model": "A clean film on a clean face, at 0 K. It is strained to a common cell with at least six of its atoms to a layer, and never to a smaller one or a multiple of that, even where the two lattices match, so it usually meets the face at many different sites. The work of adhesion is the work to part them, or twice the metal's surface energy if that is less. The contact angle follows from it by the Young–Dupré equation.", "method": "r²SCAN+rVV10 with PAW at 450 eV, in the DFT code. The learned potential PET-MAD searched for the face's reconstruction and the film's placing, and DFT relaxed the lowest that it found, with the ceramic's lower half held and the film's outer layers rigid. There is no dipole correction. Each material's crystal and surface energy, and an insulator's band edges, were calculated once beforehand, and aren't among this design's timed runs.", "check_against_measurements": {"summary": "No measurement of wetting was found for these crystals, so the values are unchecked. On insulating oxides and halides, the same method's changes were 0.73 J/m² off, against 0.84 for predicting none.", "properties": {}}, "warnings": ["This face's ending names its highest atoms, or an ionic crystal's highest cation, which needn't make up its whole outer plane.", "To fit the cell, the film is strained by over 7% in one direction, far more than a thick film would hold. The work to part is that strained film's, while the metal's surface energy, which sets the contact angle and caps the work of adhesion, is the unstrained one."], "work_of_adhesion_J_per_m2": 0.94, "work_to_part_J_per_m2": 1.38, "work_to_part_before_sides_relax_J_per_m2": 1.51, "work_to_part_by_PET_MAD_J_per_m2": 1.1, "given_back_as_sides_relax_J_per_m2": {"film": 0.11, "ceramic": 0.02}, "contact_angle_degrees": 0, "metal_surface_energy_J_per_m2": 0.47, "ceramic_surface_energy_mean_of_both_faces_J_per_m2": 3.19, "first_layer_above_highest_ceramic_atom_angstrom": 2.3, "first_layer_to_nearest_ceramic_atom": {"Tl–Mo": {"least_angstrom": 3.07, "mean_angstrom": 3.36, "film_atoms": 10, "film_atoms_near_the_least": 6, "near_means_within_angstrom": 0.35}, "Tl–Si": {"least_angstrom": 2.82, "mean_angstrom": 2.97, "film_atoms": 10, "film_atoms_near_the_least": 9, "near_means_within_angstrom": 0.35}}, "in_the_top_angstrom_of_a_cell_of_the_bare_face": "2 Si and 2 Mo", "area_angstrom2": 100.8, "film_principal_strains": [0.0374, -0.0784], "angle_as_laid_between_film_shortest_in_plane_bond_and_face_shortest_repeat_degrees": 25.2, "k_mesh": [4, 2, 1], "crystals": ["Mo₃Si is indexed in Pm-3n, with a = 4.874 Å, as DFT relaxed it. It started from the Crystallography Open Database's entry 1539541, which PET-MAD relaxed first."], "structure_relaxed_by_PET_MAD": {"cell_angstrom": [[-6.893, 0.0, 0.0], [0.0, -14.622, 0.0], [0.0, 0.0, 31.241]], "elements": ["Mo", "Mo", "Mo", "Mo", "Mo", "Mo", "Mo", "Mo", "Mo", "Mo", "Mo", "Mo", "Mo", "Mo", "Mo", "Mo", "Mo", "Mo", "Si", "Si", "Si", "Si", "Si", "Si", "Mo", "Mo", "Mo", "Mo", "Mo", "Mo", "Mo", "Mo", "Mo", "Mo", "Mo", "Mo", "Mo", "Mo", "Mo", "Mo", "Mo", "Mo", "Si", "Si", "Si", "Si", "Si", "Si", "Mo", "Mo", "Mo", "Mo", "Mo", "Mo", "Mo", "Mo", "Mo", "Mo", "Mo", "Mo", "Mo", "Mo", "Mo", "Mo", "Mo", "Mo", "Si", "Si", "Si", "Si", "Si", "Si", "Tl", "Tl", "Tl", "Tl", "Tl", "Tl", "Tl", "Tl", "Tl", "Tl", "Tl", "Tl", "Tl", "Tl", "Tl", "Tl", "Tl", "Tl", "Tl", "Tl", "Tl", "Tl", "Tl", "Tl", "Tl", "Tl", "Tl", "Tl", "Tl", "Tl", "Tl", "Tl", "Tl", "Tl", "Tl", "Tl", "Tl", "Tl", "Tl", "Tl"], "positions_angstrom": [[-2.799, -7.34, 5.5], [-2.799, -2.466, 5.5], [-2.799, -12.214, 5.5], [-0.647, -9.729, 5.501], [-0.647, -4.854, 5.501], [-0.647, -14.603, 5.501], [-5.171, -8.529, 6.388], [-5.171, -3.655, 6.388], [-5.171, -13.403, 6.388], [-5.169, -6.092, 6.397], [-5.169, -1.218, 6.397], [-5.169, -10.966, 6.397], [-0.917, -7.31, 6.957], [-0.917, -2.436, 6.957], [-0.917, -12.184, 6.957], [-2.529, -9.749, 6.958], [-2.529, -4.875, 6.958], [-2.529, -0.001, 6.958], [-0.007, -9.748, 8.002], [-0.007, -4.874, 8.002], [-0.007, -14.622, 8.002], [-3.439, -7.312, 8.001], [-3.439, -2.438, 8.001], [-3.439, -12.186, 8.001], [-6.081, -7.311, 8.815], [-6.081, -2.437, 8.815], [-6.081, -12.185, 8.815], [-4.259, -9.748, 8.815], [-4.259, -4.874, 8.815], [-4.259, -0.0, 8.815], [-1.723, -8.53, 9.665], [-1.723, -3.656, 9.665], [-1.723, -13.404, 9.665], [-1.723, -6.093, 9.665], [-1.723, -1.218, 9.665], [-1.723, -10.967, 9.665], [-4.336, -7.311, 10.565], [-4.336, -2.436, 10.562], [-4.336, -12.185, 10.564], [-6.006, -9.746, 10.566], [-6.002, -4.874, 10.564], [-6.005, 0.002, 10.564], [-3.44, -9.745, 11.429], [-3.44, -4.874, 11.426], [-3.442, 0.005, 11.425], [-6.895, -7.312, 11.431], [-6.895, -2.434, 11.426], [-6.897, -12.182, 11.432], [-2.507, -7.313, 12.261], [-2.516, -2.437, 12.247], [-2.511, -12.185, 12.261], [-0.937, -9.747, 12.268], [-0.928, -4.875, 12.25], [-0.936, 0.003, 12.254], [-5.168, -8.531, 13.105], [-5.163, -3.653, 13.104], [-5.17, -13.406, 13.105], [-5.173, -6.092, 13.1], [-5.166, -1.224, 13.097], [-5.168, -10.97, 13.099], [-0.74, -7.303, 14.072], [-0.761, -2.44, 14.046], [-0.748, -12.189, 14.07], [-2.706, -9.75, 14.07], [-2.685, -4.86, 14.051], [-2.707, -0.002, 14.06], [-0.069, -9.754, 14.63], [-0.068, -4.855, 14.62], [-0.08, -14.644, 14.611], [-3.369, -7.294, 14.621], [-3.379, -2.431, 14.631], [-3.371, -12.18, 14.632], [-9.738, -16.868, 17.43], [-6.385, -16.927, 16.829], [-4.52, -19.672, 16.486], [-8.077, -19.93, 17.225], [-5.433, -22.753, 16.681], [-3.52, -25.592, 17.271], [-8.746, -22.983, 16.946], [-6.786, -25.868, 17.139], [-4.837, -14.064, 16.546], [-8.47, -13.892, 17.021], [-10.861, -15.53, 20.196], [-7.368, -15.573, 20.014], [-5.28, -18.501, 19.879], [-8.711, -18.517, 20.24], [-6.626, -21.441, 20.101], [-4.613, -24.319, 20.143], [-10.12, -21.42, 19.962], [-8.04, -24.341, 20.008], [-5.941, -27.286, 20.082], [-9.398, -27.27, 20.081], [-10.234, -17.623, 22.983], [-6.787, -17.623, 22.983], [-4.719, -20.547, 22.983], [-8.166, -20.547, 22.983], [-6.098, -23.472, 22.983], [-4.03, -26.396, 22.983], [-9.544, -23.472, 22.983], [-7.476, -26.396, 22.983], [-5.408, -14.698, 22.983], [-8.855, -14.698, 22.983], [-10.463, -15.673, 25.741], [-7.017, -15.673, 25.741], [-4.949, -18.598, 25.741], [-8.396, -18.598, 25.741], [-6.328, -21.522, 25.741], [-4.26, -24.447, 25.741], [-9.774, -21.522, 25.741], [-7.706, -24.447, 25.741], [-5.638, -27.371, 25.741], [-9.085, -27.371, 25.741]]}, "structure_relaxed_by_DFT": {"cell_angstrom": [[-6.893, 0.0, 0.0], [0.0, -14.622, 0.0], [0.0, 0.0, 31.241]], "elements": ["Mo", "Mo", "Mo", "Mo", "Mo", "Mo", "Mo", "Mo", "Mo", "Mo", "Mo", "Mo", "Mo", "Mo", "Mo", "Mo", "Mo", "Mo", "Si", "Si", "Si", "Si", "Si", "Si", "Mo", "Mo", "Mo", "Mo", "Mo", "Mo", "Mo", "Mo", "Mo", "Mo", "Mo", "Mo", "Mo", "Mo", "Mo", "Mo", "Mo", "Mo", "Si", "Si", "Si", "Si", "Si", "Si", "Mo", "Mo", "Mo", "Mo", "Mo", "Mo", "Mo", "Mo", "Mo", "Mo", "Mo", "Mo", "Mo", "Mo", "Mo", "Mo", "Mo", "Mo", "Si", "Si", "Si", "Si", "Si", "Si", "Tl", "Tl", "Tl", "Tl", "Tl", "Tl", "Tl", "Tl", "Tl", "Tl", "Tl", "Tl", "Tl", "Tl", "Tl", "Tl", "Tl", "Tl", "Tl", "Tl", "Tl", "Tl", "Tl", "Tl", "Tl", "Tl", "Tl", "Tl", "Tl", "Tl", "Tl", "Tl", "Tl", "Tl", "Tl", "Tl", "Tl", "Tl", "Tl", "Tl"], "positions_angstrom": [[-2.799, -7.34, 5.5], [-2.799, -2.466, 5.5], [-2.799, -12.214, 5.5], [-0.647, -9.729, 5.501], [-0.647, -4.854, 5.501], [-0.647, -14.603, 5.501], [-5.171, -8.529, 6.388], [-5.171, -3.655, 6.388], [-5.171, -13.403, 6.388], [-5.169, -6.092, 6.397], [-5.169, -1.218, 6.397], [-5.169, -10.966, 6.397], [-0.917, -7.31, 6.957], [-0.917, -2.436, 6.957], [-0.917, -12.184, 6.957], [-2.529, -9.749, 6.958], [-2.529, -4.875, 6.958], [-2.529, -0.001, 6.958], [-0.007, -9.748, 8.002], [-0.007, -4.874, 8.002], [-0.007, -14.622, 8.002], [-3.439, -7.312, 8.001], [-3.439, -2.438, 8.001], [-3.439, -12.186, 8.001], [-6.081, -7.311, 8.815], [-6.081, -2.437, 8.815], [-6.081, -12.185, 8.815], [-4.259, -9.748, 8.815], [-4.259, -4.874, 8.815], [-4.259, -0.0, 8.815], [-1.723, -8.53, 9.665], [-1.723, -3.656, 9.665], [-1.723, -13.404, 9.665], [-1.723, -6.093, 9.665], [-1.723, -1.218, 9.665], [-1.723, -10.967, 9.665], [-4.324, -7.315, 10.543], [-4.325, -2.438, 10.541], [-4.324, -12.185, 10.544], [-6.014, -9.75, 10.544], [-6.014, -4.873, 10.541], [-6.015, 0.001, 10.544], [-3.434, -9.747, 11.412], [-3.438, -4.876, 11.411], [-3.441, 0.004, 11.408], [-6.898, -7.317, 11.407], [-6.902, -2.437, 11.409], [-6.902, -12.186, 11.411], [-2.499, -7.31, 12.256], [-2.506, -2.436, 12.244], [-2.502, -12.188, 12.263], [-0.942, -9.748, 12.268], [-0.939, -4.88, 12.246], [-0.945, 0.0, 12.251], [-5.172, -8.534, 13.097], [-5.166, -3.654, 13.088], [-5.166, -13.402, 13.096], [-5.175, -6.094, 13.082], [-5.162, -1.223, 13.083], [-5.167, -10.971, 13.082], [-0.73, -7.313, 14.058], [-0.745, -2.443, 14.052], [-0.726, -12.189, 14.067], [-2.719, -9.751, 14.068], [-2.697, -4.871, 14.05], [-2.715, -0.001, 14.06], [-0.064, -9.764, 14.639], [-0.072, -4.863, 14.624], [-0.076, -14.65, 14.612], [-3.37, -7.298, 14.62], [-3.372, -2.439, 14.624], [-3.367, -12.175, 14.642], [-9.671, -16.866, 17.376], [-6.34, -16.949, 16.828], [-4.561, -19.685, 16.482], [-8.135, -20.001, 17.171], [-5.392, -22.775, 16.731], [-3.524, -25.582, 17.258], [-8.691, -23.051, 16.879], [-6.755, -25.914, 17.114], [-4.839, -14.067, 16.57], [-8.494, -13.854, 16.96], [-10.825, -15.508, 20.146], [-7.329, -15.567, 19.95], [-5.218, -18.502, 19.818], [-8.655, -18.515, 20.184], [-6.603, -21.424, 20.076], [-4.608, -24.292, 20.083], [-10.08, -21.414, 19.931], [-8.029, -24.33, 19.973], [-5.908, -27.283, 20.045], [-9.357, -27.262, 20.037], [-10.257, -17.618, 22.862], [-6.81, -17.618, 22.862], [-4.743, -20.542, 22.862], [-8.189, -20.542, 22.862], [-6.121, -23.466, 22.862], [-4.053, -26.391, 22.862], [-9.568, -23.466, 22.862], [-7.5, -26.391, 22.862], [-5.432, -14.693, 22.862], [-8.878, -14.693, 22.862], [-10.487, -15.668, 25.621], [-7.04, -15.668, 25.621], [-4.972, -18.592, 25.621], [-8.419, -18.592, 25.621], [-6.351, -21.517, 25.621], [-4.283, -24.441, 25.621], [-9.798, -21.517, 25.621], [-7.73, -24.441, 25.621], [-5.662, -27.366, 25.621], [-9.108, -27.366, 25.621]]}, "work_of_adhesion_is_capped": "The calculated work to part is larger than the metal's own work of cohesion, so the work of adhesion is the latter. The work to part is the interface's, and a margin of under about 0.1 J/m² doesn't settle which would break first.", "run_times": ["search of a film's placings with PET-MAD (112 atoms): 88 s on 16 vCPUs (Intel Xeon).", "r²SCAN+rVV10 relaxation of a slab, 5 runs (40 to 112 atoms): 56 to 256 s each on 16 vCPUs (AMD EPYC, Intel Xeon)."]}